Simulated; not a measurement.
{"material": "amorphous Ti₈₅Ba₁₀Zr₅ oxide", "nominal_atomic_percent": {"Ba": 3.45, "O": 65.52, "Ti": 29.31, "Zr": 1.72}, "how_its_cells_were_made": "The learned potential PET-MAD-S 1.6 cooled 6 melts of about 100 atoms (starting temperature 2900 to 3300 K) at 63 to 72 K/ps, with its pressure corrected to DFT's, to 45% of their starting temperature, and then to 300 K in a few ps. VASP, in r²SCAN+rVV10 without spin, then relaxed each glass's atoms and volume at 0 K. Springs kept the hot anions from pairing. So fast a quench leaves more disorder than a real glass has, and the composition may really crystallise or unmix.", "cell": "Number 4 of 6. One cell's values scatter about the glass's.", "atoms_in_the_cell": {"Ba": 4, "O": 66, "Ti": 29, "Zr": 2}, "structure": {"method": "A learned potential's quench, last relaxed in r²SCAN+rVV10 by our DFT code.", "cubic_cell_side_angstrom": 10.57, "positions_angstrom": {"Ba": [[9.23, 0.13, 3.99], [6.04, 0.04, 8.78], [3.29, 7.77, 8.97], [5.94, 1.87, 2.06]], "O": [[8.51, 3.36, 2.21], [9.95, 4.02, 5.18], [2.61, 2.03, 5.36], [0.36, 8.8, 5.98], [5.4, 3.39, 4.54], [0.73, 7.4, 8.64], [5.99, 3.16, 7.8], [4.91, 1.04, 6.38], [0.95, 10.27, 0.26], [8.48, 8.02, 4.8], [4.09, 0.37, 3.56], [6.19, 4.83, 2.24], [0.26, 3.13, 1.29], [9.19, 0.81, 1.37], [1.47, 10.25, 3.83], [4.42, 7.11, 1.51], [0.6, 4.83, 9.8], [8.89, 6.92, 9.28], [5.78, 9.4, 1.92], [5.2, 5.77, 9.09], [2.3, 7.0, 5.81], [3.08, 0.1, 8.7], [9.52, 10.01, 8.41], [3.5, 2.83, 7.89], [7.8, 7.41, 2.14], [2.17, 1.4, 1.7], [7.6, 8.08, 7.45], [2.84, 5.12, 8.5], [9.71, 6.25, 6.61], [0.63, 2.33, 3.81], [1.54, 4.83, 2.41], [3.33, 3.02, 2.92], [2.22, 7.85, 2.92], [4.28, 5.02, 6.21], [7.68, 1.11, 7.07], [1.24, 1.92, 7.58], [0.16, 6.23, 4.09], [7.5, 1.86, 10.03], [4.5, 0.9, 0.2], [5.68, 3.66, 10.45], [5.04, 7.66, 6.72], [2.94, 9.93, 6.09], [1.67, 7.03, 0.62], [1.87, 4.37, 5.1], [8.87, 3.16, 8.02], [4.11, 8.44, 4.32], [5.93, 8.21, 9.67], [7.47, 5.31, 7.84], [6.14, 6.45, 4.78], [2.28, 2.6, 10.14], [3.02, 9.44, 1.04], [9.78, 5.86, 1.57], [6.35, 9.57, 5.24], [10.17, 8.37, 0.32], [8.4, 4.23, 10.48], [10.0, 1.52, 9.65], [8.36, 5.37, 3.56], [7.5, 3.91, 5.63], [0.57, 4.25, 7.16], [3.77, 5.63, 3.74], [6.9, 6.28, 0.23], [3.43, 4.82, 0.86], [10.32, 8.61, 2.78], [7.02, 1.4, 4.43], [7.91, 9.54, 0.12], [10.04, 1.43, 6.03]], "Ti": [[6.82, 8.33, 0.81], [2.14, 3.3, 1.29], [8.01, 5.28, 1.49], [6.53, 2.16, 5.89], [1.85, 8.85, 5.01], [9.69, 10.29, 10.43], [0.81, 2.76, 5.81], [0.8, 5.76, 5.72], [2.23, 1.31, 3.53], [1.65, 3.79, 8.7], [2.83, 0.66, 10.55], [8.88, 4.52, 6.79], [9.25, 7.26, 3.3], [10.55, 6.55, 10.17], [1.1, 8.71, 1.4], [7.01, 6.78, 8.87], [5.2, 5.23, 0.48], [9.26, 2.47, 0.57], [6.88, 7.97, 5.75], [4.61, 10.22, 5.11], [3.6, 3.95, 4.46], [4.13, 8.75, 2.34], [7.22, 3.4, 9.22], [9.38, 1.27, 7.73], [6.67, 4.83, 4.13], [2.96, 1.21, 7.23], [4.19, 6.78, 5.42], [2.69, 6.21, 2.1], [4.52, 4.4, 7.9]], "Zr": [[9.76, 8.1, 7.6], [10.23, 4.2, 3.11]]}}, "density": {"method": "The volume that VASP's r²SCAN+rVV10 gave after the learned potential's quench.", "known_error": "It was 4% from the measured density (root mean square) in 45 oxide glasses and dense films.", "g_per_cm3": 4.47}, "thermal_conductivity": {"method": "Calculated by the harmonic theory of Allen and Feldman, in r²SCAN+rVV10 without spin, by our plane-wave PAW DFT code. That relaxed the cell's atoms again at its volume, to 0.003 eV/Å, and found its force constants by perturbation theory, at 500 eV and Γ. They were interpolated to 4×4×4 wavevectors, with the long-ranged forces of the Born charges. A mode's diffusivity sums its couplings to the others by the heat flux, and we gave that sum's delta function a Gaussian's standard deviation of 1.2 meV, which is four spacings of the lower half of the modes. The modes have Bose–Einstein statistics, and the structure is frozen at every temperature. Anharmonicity, the long free paths of sound waves, any electrons' heat and a film's interfaces are left out.", "known_error": "It usually reads low, and it failed its check on films. For about 55 bulk oxide glasses at room temperature, it gave a median 0.8 of the measured value, and 0.65 to 1.1 for eight in ten. About a quarter of those were measured as diffusivities, which we multiplied by our own heat capacities. For 19 oxide and nitride films the median was 0.8 too, but that range was 0.5 to 1.6, and it predicted the changes between one laboratory's films no better than assuming none. In–Zn and In–Ga–Zn oxides read 0.45 to 0.75, and no oxide of Hf or Zr could be checked. Other temperatures are nearly unchecked, and the cold values can be much lower still, as Si₃N₄'s was at 100 K.", "at_300_k_w_per_m_k": 1.08, "along_x_y_and_z_at_300_k_w_per_m_k": [1.11, 1.04, 1.07], "by_temperature_w_per_m_k": {"100 K": 0.473, "150 K": 0.703, "200 K": 0.871, "250 K": 0.991, "300 K": 1.08, "400 K": 1.18, "500 K": 1.24, "600 K": 1.28}}, "dielectric_response": {"method": "Perturbation theory in r²SCAN+rVV10 by our DFT code, on a shifted 2×2×2 mesh, with the ions' part from the harmonic modes at Γ. One soft mode can dominate that part in a cell.", "known_error": "These weren't themselves checked against measurements. In 356 oxide cells both constants were a median 2% above those of a method in VASP, whose static constant erred by about 25% against measured oxides. That one was 1.6 to 1.8 times too high for five of nine films with much La or Zr, and only 0.4 to 0.6 of the four highest measured constants, those of Nb₂O₅, SrTa₂O₆, LaLuO₃ and a bismuth borate.", "electronic_dielectric_constant": 5.39, "static_dielectric_constant": 31.0, "mean_born_charges_e": {"Ba": 3.0, "O": -2.63, "Ti": 5.2, "Zr": 5.5}}, "run_times": ["r²SCAN+rVV10 relaxation, perturbation theory with a field and Allen–Feldman sums in our DFT code (101 atoms): 538 s on 16 vCPUs (AMD EPYC)."]}